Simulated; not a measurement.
{"formula": "Fe13Ge3", "space_group": "Pm-3m", "property": "magnetic ground state among collinear orders", "method": {"name": "r²SCAN", "program": "dft", "known_error": "On metals of V to Ni other than oxides and halides in our tests, it told rightly whether a magnet has a net moment or is an antiferromagnet in 82 of 96, made strong magnets' net moments 14% too large on average, and gave moments to 13 of 22 that have no magnetic order."}, "notes": ["The moments are spins alone, and a site's is that within a sphere whose radius is about 0.4 of its atom's shortest bond.", "A label such as Fe1 counts that element's sites, in the structure's order.", "Moments that are too large can reverse the polarisation's sign, as they do in iron.", "r²SCAN puts the magnetic metals Cr, Fe and Co too low in energy beside many of their compounds, so one that has been made can seem unstable, most of all where that element is among its competing phases.", "In our tests r²SCAN made most magnetic metals' net moments too large, a few by over half. A weak moment can be several times too large, and even a large one may not be real."], "caution": "Some of these results are doubtful; see the notes after them.", "structure": {"cell": {"a": 5.775}, "sites": [["Fe", "1a", 0, 0, 0], ["Fe", "1b", 0.5, 0.5, 0.5], ["Fe", "3c", 0, 0.5, 0.5], ["Fe", "8g", 0.2543, 0.2543, 0.2543], ["Ge", "3d", 0.5, 0, 0]], "relaxed_in": "r²SCAN", "starting_structure": "a calculated one from the Materials Project"}, "values": {"magnetic_order": "ferromagnetic", "kind_of_order_is_decided_in_this_method": true, "net_moment_μB_per_formula_unit": 33.42, "magnetisation_T": 2.02, "site_moments_μB": {"Fe1": 2.79, "Fe2": 2.89, "Fe3": 2.71, "Fe4": 2.64, "Ge": -0.07}, "spin_polarisation_at_fermi_level_percent": -48, "list_of_orders": [{"order": "parallel spins", "energy_meV_per_magnetic_atom": 0}, {"order": "spins opposed in none of the Fe2–Fe4 pairs at 2.46 Å, none of the Fe3–Fe4 pairs at 2.49 Å and all of the Fe1–Fe4 pairs at 2.54 Å", "energy_meV_per_magnetic_atom": 101}, {"order": "spins opposed in 1/4 of the Fe2–Fe4 pairs at 2.46 Å, 1/4 of the Fe3–Fe4 pairs at 2.49 Å and 1/4 of the Fe1–Fe4 pairs at 2.54 Å", "energy_meV_per_magnetic_atom": 121}, {"order": "spins opposed in all of the Fe2–Fe4 pairs at 2.46 Å, none of the Fe3–Fe4 pairs at 2.49 Å and none of the Fe1–Fe4 pairs at 2.54 Å", "energy_meV_per_magnetic_atom": 150}]}, "ground_state": {"method": "r²SCAN", "program": "dft", "energy_above_hull_meV_per_atom": 31}, "notes_on_the_results": {"notes": ["By their coarse meshes of k-points, the list's energies can be several meV off.", "The polarisation is averaged over about 0.1 eV, and is negative since it favours the minority spin.", "This is the lowest state found from 14 collinear starts. The list's distances and energies, per Fe, are from rougher runs with fewer k-points, on the structure relaxed from parallel spins. With the two compared states relaxed and with the full k-points, the best other state lies 101 meV per Fe higher. The list leaves out further states, from +151 up."]}}